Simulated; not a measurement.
{"formula": "PuZnPN", "space_group": "R-3m", "property": "plasma frequency and Fermi velocity", "method": {"name": "r²SCAN", "program": "The DFT code and BoltzTraP2 26.3.1", "known_error": "In our tests on 28 metals, its plasma frequencies missed the measured ones by 13% in the median and were mostly too high, most of all in the magnets Fe and FeSn, at 1.7 and 2.6 times the measured."}, "notes": ["BoltzTraP2 interpolated the bands from 420 irreducible k-points. The sums over the Fermi surface are at 300 K, without spin–orbit coupling. The plasma frequency is Drude's, unscreened. All electrons are taken to have one mean free path λ, which isn't calculated. Correlations that make electrons heavier are left out.", "In reality an actinide's 5f bands are much changed by spin–orbit coupling and by correlation, which are left out, so these figures are only a rough guide wherever those bands reach the Fermi level.", "These are the figures of the magnetic order that is given, and can change much with that order.", "The remaining notes are on the crystal's structure and ground state.", "A partly filled 5f shell has several states in r²SCAN, and a calculation can end in one that is up to 0.1 eV per atom above the lowest, with another gap and another ranking of the magnetic orders. In our tests, r²SCAN's volumes for metals with moments on plutonium ran from 6% too small to 10% too large.", "The ground state's moments on plutonium are the spins alone, without the orbital moments that spin–orbit coupling brings. The real moments on plutonium, and their order, may be quite different, and in many such metals they vanish.", "DFT can miss strong correlation in the 5f bands of plutonium, so the real states at the Fermi level may be quite different.", "r²SCAN can give a metal moments that are too large, or that the real one lacks, and can choose the wrong order."], "structure": {"cell": {"a": 3.879, "c": 30.43}, "sites": [["Pu", "6c", 0, 0, 0.1209], ["Zn", "6c", 0, 0, 0.3038], ["P", "6c", 0, 0, 0.3871], ["N", "6c", 0, 0, 0.1952]], "relaxed_in": "r²SCAN", "starting_structure": "a calculated one from the Alexandria database"}, "values": {"plasma_frequency_eV": 1.43, "rms_fermi_velocity_1e5_m_per_s": 1.41, "resistivity_times_mean_free_path_1e-16_ohm_m2": 40.5, "lowest_plasma_frequency_eV": 0.96, "highest_plasma_frequency_eV": 1.61, "resistivity_times_mean_free_path_along_best_axis_1e-16_ohm_m2": 30.8, "resistivity_times_mean_free_path_along_worst_axis_1e-16_ohm_m2": 110, "spin_polarisation_of_current_percent": 100}, "ground_state": {"method": "r²SCAN", "program": "dft", "energy_above_hull_meV_per_atom": 0, "magnetic_order": "ferromagnetic"}, "notes_on_the_results": {"notes": ["The plasma frequency is 1.61 eV in the ab plane and 0.96 along c, with a root mean square of 1.43.", "The resistivity times λ is 30.8 × 10⁻¹⁶ Ω m² in the ab plane and 110 along c, with a harmonic mean of 40.5.", "The mean plasma frequency is 1.43 eV for the majority spin and 0.03 eV for the minority spin, which add in squares. In these sums the two spins have 0.65 and 0.00 states per eV and atom. With one relaxation time, the current's spin polarisation is 100%, in favour of the majority spin."]}, "run_times": {"this_property": ["r²SCAN single point with band energies, 5 runs (8 atoms, 784 k-points, spin-polarised): from 32 s (bands at 72 k-points) to 42 s (bands at 420 k-points) on 16 vCPUs (AMD EPYC), summing to 3.0 min.", "BoltzTraP2, band interpolation and Boltzmann transport, 3 runs (8 atoms, 10 bands): from 4 s (72 irreducible k-points) to 4 s (420 irreducible k-points) on 4 vCPUs, summing to 12 s.", "Together these used 49 vCPU-minutes."]}}